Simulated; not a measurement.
{"formula": "PtS2", "space_group": "P-3m1", "property": "the gap and the moments in a hybrid functional", "method": {"name": "a hybrid functional, starting from the crystal as relaxed in r²SCAN+rVV10", "program": "dft", "settings": {"hybrid": "PBE0"}, "run_in": "PBE0", "as_run": ["The DFT code calculated the crystal as relaxed in r²SCAN+rVV10, with no atom moved, in PBE0, which has 25% exact exchange at every range, with the rest of exchange and correlation from PBE."], "in_general": "Bands and any moments are made self-consistent in the hybrid from the ground state's magnetic order, with atoms held and without spin–orbit coupling. The less a crystal screens, the more exact exchange it needs. In our tests against 125 nonmagnetic solids' measured gaps, HSE06 was mostly nearer where PBE0 gave under 5 eV, which averaged 0.5 too wide. PBE0 was nearer above. Beyond 6.5 eV both fell short. The DFT code gives the levels and the moments, and our own scripts find the band edges among them."}, "notes": ["The DFT code calculated the crystal as relaxed in r²SCAN+rVV10, with no atom moved, in PBE0, which has 25% exact exchange at every range, with the rest of exchange and correlation from PBE."], "values": {"band_gap_by_PBE0_in_eV": 1.87}, "structure": {"cell": {"a": 3.552, "c": 5.127}, "sites": [["Pt", "1a", 0, 0, 0], ["S", "2d", "1/3", "2/3", 0.2391]], "relaxed_in": "r²SCAN+rVV10", "starting_structure": "a measured one from the Crystallography Open Database"}, "notes_on_the_results": {"notes": ["Band gap (PBE0): 1.87 eV, indirect, from Γ to a point near k = (0, 0.28, 0.29). The least direct gap is 2.26 eV, at a point near k = (0, 0.26, 0.28). r²SCAN+rVV10's own gap is 0.78 eV, from a point near k = (0, 0.17, 0.17) to a point near k = (0, 0.28, 0.29), and its least direct gap is 1.03 eV. Here k is in the reciprocal axes of the conventional cell."]}, "run_times": {"this_calculation": ["PBE0 single point (3 atoms, 288 k-points): 8 s on 16 vCPUs (Intel Xeon).", "PBE0 single point with band energies (3 atoms, 288 k-points, bands at 3 k-points): 15 s on 16 vCPUs (Intel Xeon).", "Together these used 6.1 vCPU-minutes."]}}